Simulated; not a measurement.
{"material": "amorphous Ge₃₁Sb₁₁Te₅₈", "family": "selector and phase-change alloys", "design": {"base": "Te", "second": "Sb", "second_percent": 11, "third": "Ge", "third_percent": 31, "fourth": null, "fourth_percent": 0}, "nominal_atomic_percent": {"Ge": 31.0, "Sb": 11.0, "Te": 58.0}, "method": "One cell of this glass, which learned potentials quenched from the melt and DFT then relaxed. One cell's values scatter about the glass's. The melts were cooled under a load, which was chosen to bring six trial glasses near their measured densities. So fast a quench leaves more disorder than a real glass has, and the composition may really crystallise or unmix. VASP then calculated the cells in r²SCAN+rVV10 at one k-point, without spin. A cell counts as relaxed if no force is over 0.15 eV/Å. A learned potential proposes how the ions follow a strain or a field, and directions in which it slides are pinned. That can leave one cell's modulus a fifth too high. The moduli are Voigt's averages, an upper bound. Neighbours are counted within 0.4 Å of the sum of their covalent radii but not across four-membered rings, and their means are over the atoms. The mean bond length averages each kind of bond's median. The formation energy is from the elements' crystals and molecules, whose runs had their own cutoff and k-meshes, with no correction. The electrons' responses are plain r²SCAN's. The spectrum is of independent electrons on a finer mesh, with the empty bands raised by HSE06's shift. Tauc's line is fitted where α is 100,000 to 400,000 per cm. The index is at 1550 nm, from that spectrum alone. The index leaves out the defects' absorption, below the Tauc gap or under 0.25 eV in r²SCAN. A nearly gapless cell's index can be a fifth from the others'.", "check_against_measurements": {"summary": "Against measurements on chalcogenide films and glasses, this method's mean error, and its root-mean-square error in a change, were: density 3% low and 4% (32 cases, and 1 with no value); Young's modulus 14% low and 20% (32 cases); index 7% high and 11% (18 cases); dielectric constant κ 4% high and 24% (8 cases, and 2 with no value); Tauc gap 22% low and 29% (27 cases). Over amorphous materials of all sorts, they were 1% high and 2% for 50 bond lengths, and 1% high and 13% for 53 coordination numbers. Between like materials the Tauc gap did no better than predicting no change. There were too few cases to judge dielectric constant κ. No formation energy or thermal conductivity was compared.", "properties": {"density": {"bar": "met", "least_change_taken_as_resolved": "10%"}, "Young's modulus": {"bar": "missed, with an error in a change of 20%, against a bar of 13% and 44% for predicting no change", "least_change_taken_as_resolved": "22%"}, "refractive index": {"bar": "missed, with an error in a change of 11%, against a bar of 3.5% and 22% for predicting no change", "least_change_taken_as_resolved": "13%"}, "mean bond length": {"bar": "missed, with an error in a change of 2.7% among films, against a bar of 2% and 22% for predicting no change", "least_change_taken_as_resolved": "4%"}, "mean coordination number": {"bar": "missed, with an error in a change of 13% (15% among films), against a bar of 10% and 69% for predicting no change", "least_change_taken_as_resolved": "17%"}}, "failed": {"Tauc gap, between like materials": "an error in a change of 29%, against a bar of 9% and 24% for predicting no change"}}, "atoms_in_the_cell": {"Ge": 30, "Sb": 10, "Te": 56}, "density_g_per_cm3": 5.68, "youngs_modulus_gpa": 27.601, "mean_coordination": 2.812, "mean_bond_length_angstrom": 2.732, "formation_energy_ev_per_atom": 0.037, "refractive_index": 4.668, "tauc_gap_ev": 0.517, "bulk_modulus_gpa": 20.662, "shear_modulus_gpa": 10.804, "hse06_gap_between_levels_at_gamma_ev": 0.307, "failures": ["It gave no response to a field. Its gap in r²SCAN is under 0.25 eV, which is too narrow for a finite field."], "structure_from_the_learned_potential": {"cubic_cell_side_angstrom": 14.498, "positions_angstrom": {"Ge": [[3.795, 7.736, 3.525], [1.233, 0.667, 7.097], [5.847, 9.973, 1.397], [10.948, 4.881, 10.852], [6.454, 13.4, 2.49], [4.48, 8.894, 10.35], [4.364, 10.674, 14.023], [14.382, 9.575, 5.696], [13.017, 11.977, 8.106], [4.628, 11.243, 9.527], [0.262, 6.454, 0.429], [8.091, 8.601, 9.506], [2.084, 12.635, 9.939], [8.882, 12.463, 2.971], [9.556, 4.411, 7.598], [11.133, 11.735, 13.974], [5.992, 11.059, 5.732], [7.55, 0.89, 1.323], [13.141, 5.847, 4.551], [1.262, 4.3, 1.173], [0.883, 4.825, 8.037], [3.469, 8.992, 12.514], [9.876, 12.65, 6.545], [12.061, 2.306, 5.818], [8.215, 10.7, 1.265], [3.256, 2.42, 9.141], [3.309, 8.414, 6.871], [2.127, 11.775, 13.943], [12.397, 0.504, 4.098], [12.131, 9.429, 2.165]], "Sb": [[4.806, 3.292, 0.765], [2.191, 5.06, 11.636], [8.411, 0.506, 6.723], [8.2, 7.075, 3.216], [10.911, 6.24, 13.132], [9.011, 2.117, 12.505], [9.183, 4.604, 1.84], [5.56, 5.233, 8.267], [11.475, 8.28, 8.364], [2.148, 1.772, 3.799]], "Te": [[12.478, 9.543, 13.924], [6.303, 1.302, 13.517], [8.564, 11.755, 13.413], [3.167, 4.782, 2.869], [4.35, 10.632, 3.412], [6.423, 7.335, 11.011], [11.993, 2.59, 11.677], [10.196, 8.648, 11.092], [3.275, 11.003, 6.944], [9.714, 0.686, 4.047], [5.886, 7.301, 1.557], [0.422, 10.253, 2.832], [8.877, 7.377, 7.326], [1.856, 8.45, 1.241], [10.021, 1.215, 0.56], [6.995, 0.087, 9.424], [0.291, 12.687, 1.053], [10.899, 1.762, 8.082], [3.672, 14.437, 8.464], [12.441, 5.577, 8.821], [8.532, 4.291, 10.139], [7.148, 3.572, 6.567], [5.529, 7.533, 5.932], [10.845, 4.415, 4.786], [2.684, 7.412, 9.201], [8.284, 5.146, 13.689], [14.32, 2.397, 2.265], [12.371, 12.656, 5.579], [1.149, 10.124, 12.17], [14.167, 14.081, 9.124], [0.808, 2.799, 9.976], [14.267, 0.194, 13.387], [3.801, 0.76, 1.662], [9.54, 8.441, 1.142], [5.346, 12.342, 12.276], [11.428, 12.357, 2.014], [12.294, 3.823, 14.181], [1.411, 7.339, 5.471], [3.392, 3.851, 6.92], [10.547, 11.52, 8.848], [7.23, 11.044, 8.863], [8.924, 10.75, 4.963], [1.312, 13.727, 4.863], [3.628, 6.644, 13.608], [2.148, 2.982, 13.578], [14.344, 9.812, 8.554], [6.004, 13.86, 5.135], [4.985, 3.538, 10.702], [2.704, 13.86, 12.387], [12.345, 13.156, 12.097], [9.321, 14.265, 10.864], [0.057, 3.208, 6.061], [6.958, 3.088, 2.795], [14.256, 6.556, 12.357], [12.574, 6.485, 1.873], [12.035, 8.243, 5.303]]}}, "structure_relaxed_by_dft": {"cubic_cell_side_angstrom": 14.553, "positions_angstrom": {"Ge": [[3.875, 7.788, 3.607], [1.327, 0.741, 7.084], [5.888, 9.969, 1.353], [11.077, 4.93, 10.942], [6.476, 13.37, 2.538], [4.561, 8.847, 10.476], [4.422, 10.763, 13.979], [14.493, 9.619, 5.812], [13.016, 12.013, 8.156], [4.803, 11.164, 9.602], [0.247, 6.521, 0.526], [8.235, 8.445, 9.654], [2.078, 12.647, 9.718], [8.872, 12.392, 2.934], [9.712, 4.446, 7.596], [11.201, 11.81, 14.048], [5.932, 11.238, 5.728], [7.452, 0.828, 1.31], [13.222, 5.958, 4.675], [1.128, 4.26, 1.174], [1.0, 4.925, 7.831], [3.453, 8.984, 12.594], [9.801, 12.694, 6.614], [12.24, 2.27, 5.964], [8.269, 10.613, 1.278], [3.318, 2.496, 9.134], [3.287, 8.549, 6.856], [2.139, 11.854, 13.856], [12.439, 0.455, 4.249], [12.206, 9.571, 2.178]], "Sb": [[4.72, 3.247, 0.754], [2.104, 5.164, 11.693], [8.478, 0.665, 6.822], [8.257, 6.966, 3.26], [10.967, 6.334, 13.202], [8.92, 2.196, 12.596], [9.138, 4.452, 1.827], [5.599, 5.417, 8.262], [11.565, 8.315, 8.414], [2.182, 1.716, 3.732]], "Te": [[12.574, 9.621, 14.03], [6.205, 1.227, 13.552], [8.634, 11.758, 13.508], [3.08, 4.724, 2.883], [4.416, 10.709, 3.393], [6.513, 7.302, 11.194], [12.024, 2.671, 11.945], [10.31, 8.68, 11.254], [2.934, 11.12, 6.674], [9.756, 0.705, 4.16], [5.916, 7.255, 1.675], [0.493, 10.436, 2.838], [8.987, 7.286, 7.408], [1.85, 8.51, 1.291], [9.922, 1.204, 0.544], [6.926, 14.444, 9.506], [0.294, 12.767, 0.953], [10.973, 1.728, 8.216], [3.79, 14.52, 8.487], [12.752, 5.731, 9.063], [8.699, 4.328, 10.128], [7.282, 3.697, 6.59], [5.587, 7.696, 5.936], [11.054, 4.282, 4.721], [2.789, 7.425, 9.199], [8.276, 5.222, 13.801], [14.346, 2.226, 2.206], [12.306, 12.542, 5.604], [1.174, 10.139, 12.128], [14.305, 14.157, 9.059], [0.844, 2.891, 9.863], [14.407, 0.205, 13.287], [3.752, 0.679, 1.543], [9.61, 8.387, 1.189], [5.357, 12.362, 12.058], [11.437, 12.558, 2.013], [12.305, 3.938, 14.465], [1.372, 7.296, 5.511], [3.522, 3.938, 6.881], [10.557, 11.57, 8.947], [7.312, 10.8, 8.818], [8.767, 10.757, 5.018], [1.319, 13.752, 4.894], [3.572, 6.639, 13.742], [2.01, 3.017, 13.581], [14.348, 9.807, 8.624], [6.0, 13.988, 5.105], [4.952, 3.763, 10.708], [2.622, 13.93, 12.229], [12.311, 13.258, 12.116], [9.307, 14.382, 10.949], [0.181, 3.202, 5.915], [6.829, 3.012, 2.824], [14.211, 6.647, 12.514], [12.643, 6.625, 2.008], [12.026, 8.326, 5.375]]}}, "run_times": ["melt and quench on a learned NEP in LAMMPS, and an anneal on PET-MAD-S 1.6, 6 runs (96 to 104 atoms): 940 to 1,360 s each on 4 vCPUs (AMD EPYC).", "r²SCAN+rVV10 relaxation in VASP, 6 runs (96 to 104 atoms): 573 to 1,409 s each on 16 vCPUs (AMD EPYC, Intel Xeon).", "r²SCAN response to a field in VASP, with no result, 3 runs: 68 to 140 s each on 16 vCPUs (AMD EPYC).", "r²SCAN+rVV10 elastic constants in VASP, 6 runs (96 to 104 atoms): 763 to 1,291 s each on 16 vCPUs (AMD EPYC, Intel Xeon).", "HSE06 levels in VASP, 4 runs (96 to 104 atoms): 227 to 342 s each on 16 vCPUs (AMD EPYC, Intel Xeon).", "r²SCAN optical spectrum in VASP, 4 runs (96 to 104 atoms): 441 to 1,061 s each on 16 vCPUs (AMD EPYC).", "r²SCAN response to a field in VASP (104 atoms): 5,104 s on 16 vCPUs (AMD EPYC).", "r²SCAN+rVV10 force constants in VASP (104 atoms): 682 s on 16 vCPUs (AMD EPYC)."]}